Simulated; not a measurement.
{"fragment": "AlH2Cl", "formula": "AlH2Cl", "face": "Al₃Ti(110)", "about": "Part of a network of reactions for the thermal atomic layer deposition of Al3Ti on itself. The slab was cut from the crystal at rev-vdW-DF2's lattice (a = 3.833, c = 8.610 Å), and is 8.1 Å thick, with its lowest 57% of atoms held and Al outermost. In rev-vdW-DF2 it had the lowest surface energy of 23 endings of 9 low-index faces that aren't polar, each in its smallest cell, at chemical potentials midway between those of the film's equilibria with its two neighbouring solids. In rev-vdW-DF2's tests of this slab with Cl, CO and an adatom, a finer k-mesh than the energies' moved an energy of adsorption by up to 0.03 eV (1.9%), a wider cell (where the site was the same) by 0.007 eV (0.5%), and more held layers by 0.07 eV (4.5%), where the percentages are of those energies' mean size.", "method": "Plane-wave PAW DFT. rev-vdW-DF2 made the structures and vibrations, from starts that learned potentials proposed, and r²SCAN+rVV10, optB88-vdW and RPBE are single points on those structures. optB88-vdW is close kin to rev-vdW-DF2, so their agreement shows little, and RPBE has no dispersion, so it binds large fragments too weakly. A star marks what is adsorbed. Each fragment is alone in its cell on a clean face, where a film that grows is crowded and rough. Energies are electronic, with no zero-point energy unless they say so. The slab is Al66Ti18, with its lowest 48 atoms held, in a cell of 1.40 nm² by 25 Å, with a dipole correction. Its k-mesh is 2×2 shifted for structures and 3×3 shifted for energies, which are extrapolated from a Gaussian smearing of 0.2 eV. Each energy had a search for lower electronic states. rev-vdW-DF2's also tested for a magnet, and the other methods have spin only where it found one. Free molecules and solids were relaxed in rev-vdW-DF2 too, in cells and meshes of their own, and each method has one cutoff for them and the slab. Atoms count as bonded within 1.22 times the sum of their covalent radii plus 0.1 Å, and hollows of different stacking aren't told apart. Wavenumbers are with the slab held still, so by the reduced mass the stretch of a bond to one of its atoms is too low, by up to about half where that atom is much the lighter.", "search": "The learned potential PET-MAD relaxed 40 starts, which were made by docking it at random sites. It then tried 16 changes to the lowest. Another learned potential relaxed 96 more starts. DFT relaxed 5 of the proposed structures.", "known_errors": ["Against 9 binding energies of H, O and small molecules on Ru, Rh and Ir, derived from measurements, the mean absolute error was 0.33 eV (29% of the mean size) in rev-vdW-DF2, 0.49 (43%) in r²SCAN+rVV10, 0.33 (29%) in optB88-vdW and 0.29 (25%) in RPBE. In rev-vdW-DF2, all of them were too strong. RPBE's error is mostly that of NH₃ and two alkanes, which it binds too weakly or not at all. In rev-vdW-DF2, 7 differences between them of over 0.2 eV (0.61 on average) were 25% off, and 100% had the right sign. So rev-vdW-DF2 missed our pass mark (0.2 eV and 25%, with differences under 50% off and 85% right in sign). Trends between faces are barely tested. No measured case had a halogen, a precursor or a large ligand, or was on Mo or a compound.", "In all 26 whole reactions that were checked against tabulated enthalpies (of metal halides, carbonyls and RuO₄), all four methods put the way from the gaseous precursor to the film too far uphill, by a mean 1.6 to 1.9 eV a molecule (47% to 57% of the mean size). Their spread doesn't show this error, and how it's shared among the steps is unknown.", "A random 75 early fragments were searched again, about three times as hard and from another seed. In rev-vdW-DF2 that found a state over 0.1 eV lower (3% of a mean formation energy) in 6 of them, by at most 0.8 eV. The larger ones among them had had about 50 to 65 starts on PET-MAD, where later ones have 112."], "first_starts_that_became_something_else_on_PET-MAD": {"AlHCl* + H*": 10, "AlH2* + Cl*": 1}, "adsorption_energy_eV": {"reaction": "AlH2Cl(g) → AlH2Cl*", "rev-vdW-DF2": -1.89, "r²SCAN+rVV10": -2.14, "optB88-vdW": -1.84, "RPBE": -1.42, "range": "0.72 eV, 40% of their mean size (0.30 eV without RPBE)", "signs": "agree"}, "formation_energy_eV": {"reaction": "Al(solid) + HCl(g) + 0.5 H2(g) → AlH2Cl*", "rev-vdW-DF2": -2.07, "r²SCAN+rVV10": -2.24, "optB88-vdW": -2.23, "RPBE": -1.63, "range": "0.61 eV, 30% of their mean size (0.17 eV without RPBE)", "signs": "agree"}, "desorption": {"about": "Whole, by detailed balance with an ideal gas, assuming that every collision sticks with no barrier, on 15 sites a nm². It may react sooner. The adsorbate's atoms vibrate harmonically on a rigid slab, with imaginary modes and those under 50 cm⁻¹ raised to that, which understates the entropy of what is loosely bound.", "°C": [200, 300, 400], "rev-vdW-DF2_zero_point_change_on_adsorbing_eV": 0.06, "free_energy_of_adsorption_at_10_Pa_eV": {"rev-vdW-DF2": [-0.6, -0.34, -0.09], "r²SCAN+rVV10": [-0.85, -0.59, -0.34], "optB88-vdW": [-0.55, -0.29, -0.03], "RPBE": [-0.13, 0.12, 0.38]}, "log10_rate_constant_per_s": {"rev-vdW-DF2": [-2.4, 0.9, 3.3], "r²SCAN+rVV10": [-5.1, -1.3, 1.4], "optB88-vdW": [-1.8, 1.4, 3.7], "RPBE": [2.6, 5.0, 6.8], "range": [7.7, 6.3, 5.4], "range_without_RPBE": [3.3, 2.7, 2.3]}}, "in_rev-vdW-DF2": {"bonded": "Al to 2 Al and 1 Ti; H to 1 Al (×2)", "bonds_to_the_slab_Å": {"Al1–Al(s)": [2.63, 2.63], "Al1–Ti(s)": [2.71], "H3–Al(s)": [1.74], "H4–Al(s)": [1.74]}, "own_bonds_Å": {"Al1–Cl2": 2.15, "Al1–H3": 1.8, "Al1–H4": 1.8}, "bader_charge_e": -1.22, "bader_charges_e": {"Al1": 1.29, "Cl2": -0.82, "H3": -0.84, "H4": -0.84}, "work_function_eV": {"clean": 4.3, "with_it": 4.75}, "d_band_centre_of_the_bonded_atoms_when_clean_eV": 1.23, "largest_move_of_a_slab_atom_Å": 0.12, "wavenumbers_cm-1": "38 57 165 192 196 481 491 640 1067 1113 1281 1339", "poses_and_their_eV_above_it_on_the_structures_mesh": [["Al to 2 Al and 1 Ti; H to 1 Al (×2)", 0.0], ["Al to 3 Al and 1 Ti; H to 1 Al (×2)", 0.0], ["Al to 4 Al and 1 Ti; H to 1 Al (×2)", 0.02], ["Al to 4 Al and 1 Ti; Cl to 1 Al; H to 1 Al", 0.06]], "structure_Å": "Al1 0.00 0.00 1.37; Cl2 0.01 1.20 3.15; H3 1.21 -1.29 1.74; H4 -1.21 -1.28 1.74; Ti(s) 0.00 0.38 -1.31; Al(s) -1.43 -1.80 0.09; Al(s) 1.43 -1.80 0.09"}, "run_times": ["a search for a fragment's poses with the learned potential PET-MAD (88 atoms): 147 s on 16 vCPUs (AMD EPYC).", "relaxations with a learned potential, and not DFT (88 atoms): 12 s on one shared H100.", "rev-vdW-DF2 relaxation of a slab, 6 runs (84 to 88 atoms): 22 to 123 s each on 16 vCPUs (AMD EPYC, Intel Xeon).", "rev-vdW-DF2 single point on a slab, with a search for lower electronic states, 4 runs (84 to 88 atoms): 16 to 228 s each on 16 vCPUs (AMD EPYC).", "r²SCAN+rVV10 single point on a slab, with a search for lower electronic states, 2 runs (84 to 88 atoms): 87 to 402 s each on 16 vCPUs (AMD EPYC, Intel Xeon).", "optB88-vdW single point on a slab, with a search for lower electronic states, 2 runs (84 to 88 atoms): 23 to 149 s each on 16 vCPUs (AMD EPYC, Intel Xeon).", "RPBE single point on a slab, with a search for lower electronic states, 2 runs (84 to 88 atoms): 21 to 90 s each on 16 vCPUs (AMD EPYC, Intel Xeon).", "rev-vdW-DF2 force constants of an adsorbate by finite differences in the DFT code (88 atoms): 339 s on 16 vCPUs (Intel Xeon)."]}